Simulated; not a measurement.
{"formula": "NiPt3Sn", "space_group": "Pnma", "property": "orbital make-up of the electronic states", "method": {"name": "r²SCAN, with Löwdin's projections of the states", "program": "our DFT code", "known_error": "In our tests on 61 crystals, our DFT code and VASP agreed within 0.05 eV on a centre and 1 point on a share nine times in ten, but another choice of orbitals often changes a share by 10 to 60% of itself, and typically moves a centre by 0.1 eV, or by 0.3 for an early metal's d and 0.7 for a metal's p."}, "notes": ["Our DFT code projects the states on free atoms' orbitals, made orthogonal by Löwdin's method, and our own script averages over energy, so counts and shares are approximate.", "A shell's centre is the mean energy of the middle 80% of its filled states, over all its element's atoms, and its marks are the means around their 10% and 90% points. Its count includes its share of the bonds, so a formally empty shell has one too.", "Energies are from the Fermi level, and states are counted down to −12 eV, or −17 for Sn 5s and Sn 5p. A shell may have gaps between its marks, so its centre is a mean and needn't be a level. Weight in a distant band can pull a mark far out, and the centre too.", "Densities of states are of both spins, and are converged to about 5%, except beside narrow peaks and in dips. Those at the Fermi level are averaged over about 0.1 eV, so beside a steep edge they take in its tail.", "The rest of the states lies in shells that aren't named, such as most elements' outer s, or in no orbital, as between the atoms. Most metals' empty p shells aren't projected on, so their neighbours' counts and shares take in part of that weight.", "These states are calculated without spin–orbit coupling, which would split Pt 5d and Sn 5p.", "The remaining notes are on the crystal's structure and ground state.", "r²SCAN can give a metal moments that are too large, or that the real one lacks, and can choose the wrong order."], "caution": "The crystal's structure or ground state is in some doubt; see the notes after the results.", "structure": {"cell": {"a": 5.59, "b": 3.972, "c": 13.859}, "sites": [["Ni", "4c", 0.1227, 0.25, 0.0482], ["Pt", "4c", 0.093, 0.25, 0.8608], ["Pt", "4c", 0.1527, 0.25, 0.4575], ["Pt", "4c", 0.168, 0.25, 0.2411], ["Sn", "4c", 0.0868, 0.25, 0.6483]], "relaxed_in": "r²SCAN", "starting_structure": "a calculated one from the Alexandria database"}, "values": {"filled_shells": {"Ni 3d": {"electrons_per_atom": 8.7, "centre_eV": -2.08, "lower_mark_eV": -4.3, "upper_mark_eV": -0.7}, "Pt 5d": {"electrons_per_atom": 9.1, "centre_eV": -3.58, "lower_mark_eV": -5.9, "upper_mark_eV": -1.3}, "Sn 5s": {"electrons_per_atom": 1.4, "centre_eV": -8.58, "lower_mark_eV": -10.8, "upper_mark_eV": -1.7}, "Sn 5p": {"electrons_per_atom": 2.6, "centre_eV": -5.17, "lower_mark_eV": -7.7, "upper_mark_eV": -1.6}}, "states_at_the_fermi_level_per_eV_per_atom": 0.6, "mean_states_per_eV_per_atom_in_ranges_from_the_fermi_level": {"−1.5 to 0 eV": 0.95, "−0.3 to 0 eV": 0.59, "0 to 0.3 eV": 0.6, "0 to 1.5 eV": 0.45}, "shares_at_the_fermi_level_percent": {"Pt 5d": 43, "Ni 3d": 40, "Sn 5p": 7, "Sn 5s": 2, "the rest": 8}, "states_at_the_fermi_level_per_eV_per_atom_of_its_element": {"Ni 3d": 1.22, "Pt 5d": 0.43, "Sn 5s": 0.059, "Sn 5p": 0.21}}, "ground_state": {"method": "r²SCAN", "program": "our DFT code", "energy_above_hull_meV_per_atom": 41, "magnetic_order": "ferromagnetic", "kind_of_order_is_decided_in_this_method": false}, "notes_on_the_results": {"notes": ["Within 1.5 eV of the Fermi level the density of states, per eV and atom and averaged over about 0.1 eV, is highest (1.71) at the lower end of that range. Within 1.5 eV of the Fermi level it is lowest (0.30) at +0.80 eV.", "The remaining notes are on the crystal's structure and ground state.", "The magnetic order is undecided, since the lowest states are too close to rank with confidence.", "A non-collinear magnetic order, of which none was calculated, is likely to be lower."]}, "run_times": {"this_property": ["Our DFT code, r²SCAN single point with density of states (20 atoms, 189 k-points, 1,020-point k-mesh for the density of states, spin-polarised): 5.6 min on 32 vCPUs (AMD EPYC)."]}}